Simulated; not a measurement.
{"formula": "FeCo5", "space_group": "Cmmm", "property": "plasma frequency and Fermi velocity", "method": {"name": "r²SCAN", "program": "The DFT code and BoltzTraP2 26.3.1", "known_error": "In our tests on 28 metals, its plasma frequencies missed the measured ones by 13% in the median and were mostly too high, most of all in the magnets Fe and FeSn, at 1.7 and 2.6 times the measured."}, "notes": ["BoltzTraP2 interpolated the bands from 545 irreducible k-points. The sums over the Fermi surface are at 300 K, without spin–orbit coupling. The plasma frequency is Drude's, unscreened. All electrons are taken to have one mean free path λ, which isn't calculated. Correlations that make electrons heavier are left out.", "These are the figures of the magnetic order that is given, and can change much with that order.", "The remaining notes are on the crystal's structure and ground state.", "r²SCAN puts the magnetic metals Cr, Fe and Co too low in energy beside many of their compounds, so one that has been made can seem unstable, most of all where that element is among its competing phases.", "r²SCAN can give a metal moments that are too large, or that the real one lacks, and can choose the wrong order."], "caution": "The crystal's structure or ground state is in some doubt; see the notes after the results.", "values": {"plasma_frequency_eV": 7.4, "rms_fermi_velocity_1e5_m_per_s": 5.68, "resistivity_times_mean_free_path_1e-16_ohm_m2": 6.46, "lowest_plasma_frequency_eV": 6.9, "highest_plasma_frequency_eV": 7.69, "resistivity_times_mean_free_path_along_best_axis_1e-16_ohm_m2": 5.42, "resistivity_times_mean_free_path_along_worst_axis_1e-16_ohm_m2": 9.27, "spin_polarisation_of_current_percent": 53}, "structure": {"cell": {"a": 2.811, "b": 11.928, "c": 3.978}, "sites": [["Fe", "2a", 0, 0, 0], ["Co", "2c", 0.5, 0, 0.5], ["Co", "4i", 0, 0.3347, 0], ["Co", "4j", 0, 0.1678, 0.5]], "relaxed_in": "r²SCAN", "starting_structure": "a calculated one from the Alexandria database"}, "ground_state": {"method": "r²SCAN", "program": "dft", "energy_above_hull_meV_per_atom": 3, "magnetic_order": "ferromagnetic"}, "notes_on_the_results": {"notes": ["The plasma frequency is 7.69 eV along c, 7.58 along a and 6.90 along b, with a root mean square of 7.40.", "The resistivity times λ is 5.42 × 10⁻¹⁶ Ω m² along c, 5.81 along a and 9.27 along b, with a harmonic mean of 6.46.", "The mean plasma frequency is 6.46 eV for the majority spin and 3.60 eV for the minority spin, which add in squares. In these sums the two spins have 0.13 and 0.59 states per eV and atom, with root-mean-square velocities of 11.7 and 3.05 × 10⁵ m/s. With one relaxation time, the current's spin polarisation is 53%, in favour of the majority spin.", "The remaining notes are on the crystal's structure and ground state.", "The crystal's relaxation moved far from the starting structure.", "The crystal's relaxation began in space group Amm2 with 6 atoms in the primitive cell, and ended within 0.03 Å of the higher symmetry of space group Cmmm."]}, "run_times": {"this_property": ["r²SCAN single point with band energies, 3 runs (6 atoms, 1,512 k-points, spin-polarised): from 18 s (bands at 212 k-points) to 23 s (bands at 320 k-points) on 16 vCPUs (AMD EPYC), summing to 62 s.", "BoltzTraP2, band interpolation and Boltzmann transport, 2 runs (6 atoms, 16 bands): 27 s (545 irreducible k-points) and 30 s (212 irreducible k-points) on 4 vCPUs (Intel Xeon).", "Together these used 20 vCPU-minutes."]}}